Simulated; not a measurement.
{"formula": "Rb2Li5B7O14", "space_group": "Ama2", "property": "dielectric response", "method": {"name": "r²SCAN perturbation theory, at 0 K", "program": "dft", "known_error": "In our tests against measurements, in r²SCAN, electronic permittivities of main-group and closed-shell compounds were typically 4% too high (65 crystals), and static ones under 20 were 4% off (85, mostly measured at room temperature)."}, "notes": ["The indices and the reflectance, at normal incidence, hold well below the gap and above the vibrations, and the polarisability is by Clausius and Mossotti's relation. A single permittivity is a mean over directions, and the single index and the reflectance follow from the mean electronic permittivity. The principal indices are listed lowest first, and the birefringence is their spread.", "Tensors have x along a and y in the plane of a and b, and a Born tensor is that of the atom at its site's listed position, with a row for each direction of the field. An element's sites are numbered in the structure's order.", "The listed frequencies are harmonic, at Γ and transverse, with each degenerate set given once. Stability away from Γ wasn't calculated.", "The static permittivity is for a cell that keeps its shape, so it leaves out any part from a piezoelectric strain.", "The remaining notes are on the crystal's structure and ground state.", "The gap in r²SCAN is typically 20 to 30% too narrow, by our tests."], "caution": "Some of these results are doubtful; see the notes after them.", "structure": {"cell": {"a": 20.637, "b": 13.455, "c": 4.399}, "sites": [["Rb", "8c", 0.1551, 0.1939, 0], ["Li", "4b", 0.25, 0.3364, 0.5039], ["Li", "8c", 0.0113, 0.084, 0.9859], ["Li", "8c", 0.0629, 0.4842, 0.9825], ["B", "4b", 0.25, 0.098, 0.4981], ["B", "8c", 0.0066, 0.1996, 0.5084], ["B", "8c", 0.1262, 0.4308, 0.5104], ["B", "8c", 0.1895, 0.4363, 0.0066], ["O", "4b", 0.25, 0.1974, 0.4957], ["O", "4b", 0.25, 0.3914, 0.9079], ["O", "8c", 0.0078, 0.2181, 0.8258], ["O", "8c", 0.0186, 0.1091, 0.4115], ["O", "8c", 0.072, 0.4784, 0.4198], ["O", "8c", 0.1334, 0.4049, 0.8172], ["O", "8c", 0.1758, 0.4013, 0.321], ["O", "8c", 0.1919, 0.0457, 0.4987]], "relaxed_in": "r²SCAN", "starting_structure": "a measured one from the Crystallography Open Database"}, "values": {"static_permittivity": 5.95, "electronic_permittivity": 2.44, "ionic_permittivity": 3.5, "refractive_index": 1.56, "principal_refractive_indices": [1.55, 1.567, 1.573], "birefringence": 0.023, "reflectance_below_the_gap": 0.048, "electronic_polarisability_Å3_per_formula_unit": 23.7, "static_permittivity_tensor": [[5.84, 0, 0], [0, 5.81, 0], [0, 0, 6.19]], "electronic_permittivity_tensor": [[2.4, 0, 0], [0, 2.46, 0], [0, 0, 2.48]], "born_charges_e": [{"site": "Rb", "mean": 1.23, "tensor": [[1.14, 0.01, 0.01], [0, 1.32, -0.01], [0.03, -0.01, 1.23]]}, {"site": "Li1", "mean": 1.03, "tensor": [[0.91, 0, 0], [0, 1.17, 0], [0, 0.01, 1.0]]}, {"site": "Li2", "mean": 1.05, "tensor": [[1.08, -0.06, 0], [-0.01, 1.04, 0.01], [0.01, -0.04, 1.01]]}, {"site": "Li3", "mean": 1.07, "tensor": [[1.11, -0.06, 0.02], [0.02, 1.04, 0.01], [-0.03, 0.03, 1.05]]}, {"site": "B1", "mean": 1.82, "tensor": [[2.24, 0, 0], [0, 2.81, -0.01], [0, -0.02, 0.42]]}, {"site": "B2", "mean": 2.13, "tensor": [[0.84, -0.36, 0.05], [-0.36, 2.67, 0.29], [0.18, -0.21, 2.86]]}, {"site": "B3", "mean": 2.0, "tensor": [[2.32, -0.86, 0.08], [-0.67, 0.97, -0.23], [-0.28, -0.17, 2.69]]}, {"site": "B4", "mean": 2.38, "tensor": [[2.44, 0.24, -0.21], [0.06, 2.17, 0.01], [0.25, -0.06, 2.52]]}, {"site": "O1", "mean": -1.62, "tensor": [[-1.24, 0, 0], [0, -2.39, 0.01], [0, 0, -1.24]]}, {"site": "O2", "mean": -1.61, "tensor": [[-2.22, 0, 0], [0, -1.38, -0.2], [0, -0.18, -1.25]]}, {"site": "O3", "mean": -1.61, "tensor": [[-0.72, 0.19, 0.09], [0.2, -1.67, -0.66], [0.12, -0.7, -2.45]]}, {"site": "O4", "mean": -1.6, "tensor": [[-1.2, 0.22, 0.07], [0.15, -2.13, -0.28], [0.04, -0.18, -1.48]]}, {"site": "O5", "mean": -1.63, "tensor": [[-2.1, 0.5, -0.2], [0.35, -1.32, 0.11], [-0.15, 0.09, -1.47]]}, {"site": "O6", "mean": -1.65, "tensor": [[-1.56, -0.02, -0.47], [-0.09, -1.06, 0.1], [-0.54, 0.17, -2.32]]}, {"site": "O7", "mean": -1.61, "tensor": [[-1.57, 0.23, 0.63], [0.19, -1.04, 0.11], [0.66, 0.02, -2.22]]}, {"site": "O8", "mean": -1.54, "tensor": [[-1.63, -0.54, 0.01], [-0.48, -2.09, -0.02], [-0.04, 0.03, -0.9]]}], "infrared_active_frequencies_cm-1": [35, 37, 38, 48, 60, 63, 66, 80, 87, 91, 100, 103, 107, 108, 113, 125, 128, 139, 139, 155, 167, 172, 177, 183, 184, 199, 210, 226, 228, 241, 267, 275, 290, 303, 303, 311, 323, 332, 338, 349, 350, 351, 370, 380, 385, 400, 404, 406, 412, 412, 418, 433, 436, 442, 444, 451, 452, 452, 457, 483, 486, 493, 493, 496, 505, 509, 514, 545, 548, 566, 568, 594, 599, 638, 640, 662, 664, 689, 696, 713, 716, 718, 725, 726, 730, 731, 733, 733, 737, 747, 750, 761, 761, 784, 871, 882, 882, 909, 910, 945, 992, 992, 999, 1044, 1071, 1071, 1075, 1075, 1103, 1111, 1112, 1158, 1158, 1219, 1234, 1235, 1284, 1381, 1418, 1418, 1427, 1432, 1461, 1465, 1518], "permittivity_that_each_adds": [0.05, 0.01, 0.03, 0.0, 0.26, 0.13, 0.01, 0.16, 0.06, 0.0, 0.29, 0.0, 0.07, 0.01, 0.06, 0.07, 0.02, 0.2, 0.08, 0.01, 0.03, 0.03, 0.02, 0.01, 0.05, 0.0, 0.05, 0.01, 0.0, 0.0, 0.0, 0.0, 0.01, 0.07, 0.08, 0.0, 0.0, 0.01, 0.0, 0.01, 0.0, 0.0, 0.01, 0.08, 0.01, 0.0, 0.14, 0.01, 0.0, 0.06, 0.0, 0.02, 0.02, 0.01, 0.02, 0.0, 0.01, 0.02, 0.0, 0.08, 0.0, 0.01, 0.0, 0.09, 0.0, 0.03, 0.08, 0.0, 0.0, 0.0, 0.04, 0.0, 0.0, 0.0, 0.02, 0.0, 0.03, 0.0, 0.01, 0.05, 0.0, 0.02, 0.0, 0.0, 0.0, 0.01, 0.0, 0.0, 0.01, 0.01, 0.0, 0.0, 0.0, 0.01, 0.0, 0.08, 0.03, 0.08, 0.02, 0.0, 0.0, 0.01, 0.02, 0.03, 0.0, 0.0, 0.0, 0.04, 0.09, 0.01, 0.0, 0.0, 0.0, 0.0, 0.0, 0.05, 0.06, 0.02, 0.0, 0.02, 0.01, 0.0, 0.0, 0.06, 0.0], "other_optical_frequencies_cm-1": [53, 66, 74, 85, 123, 130, 140, 163, 192, 200, 226, 297, 319, 342, 350, 373, 394, 418, 453, 475, 497, 545, 582, 606, 639, 641, 689, 698, 731, 744, 790, 872, 946, 1008, 1066, 1103, 1220, 1325, 1426, 1517], "highest_polar_longitudinal_frequency_cm-1": 1539}, "ground_state": {"method": "r²SCAN", "program": "dft", "energy_above_hull_meV_per_atom": 0, "magnetic_order": "none"}, "notes_on_the_results": {"notes": ["Of the 3.50 that the ions add to the mean permittivity, 0.29 comes from the vibration at 100 cm⁻¹ (kinetic energy 48% O, 35% Rb and 13% B). The lowest vibration that adds 0.1 or more is at 60 cm⁻¹ (52% Rb and 33% O), and adds 0.26. The polar vibrations' mean frequency, weighted by what each adds and taken over inverse squares, is 126 cm⁻¹. That leaves out those under 60 cm⁻¹, which together add only 0.09.", "The lowest optical vibration's kinetic energy is 59% O, 16% B and 15% Li, and the highest one's 68% B and 32% O.", "The lowest vibration at Γ, at 35 cm⁻¹, is too near zero to tell whether the crystal would distort."]}, "run_times": {"this_property": ["r²SCAN DFPT Γ-point phonons, permittivity and Born charges with their ground state (56 atoms, 24 k-points, further k-points of its own for the field's response): 3.5 min on 16 vCPUs (Intel Xeon)."]}}